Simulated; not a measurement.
{"formula": "PbFe(SeO4)2", "space_group": "C2/m", "property": "magnetic ground state among collinear orders", "method": {"name": "r²SCAN+U (U = 2.5 eV on Fe)", "program": "dft", "known_error": "On oxides and halides with a U in our tests, it told rightly whether a magnet has a net moment or is an antiferromagnet in 158 of 184, missed measured ordered moments by 0.3 μB on average, and gave an order to 10 of 11 that really have none. Its competing phases and elements may have used any of our builds. Put on one zero, their energies agreed within 0.13 meV per atom in nine of ten, but about one magnetic run in fifty ended in another state."}, "notes": ["The moments are spins alone, and a site's is that within a sphere whose radius is about 0.4 of its atom's shortest bond.", "The values with spin–orbit coupling rest on a further run, with no atom moved and the spins started along c. All the others leave it out.", "In our tests on oxides, the gap in r²SCAN with a U missed measured ones by 0.5 eV on average, and was about as often too wide as too narrow.", "With spin–orbit coupling a gap in r²SCAN+U is usually too narrow, so it needn't be nearer the real one than the gap without."], "caution": "Some of these results are doubtful; see the notes after them.", "values": {"magnetic_order": "antiferromagnetic", "kind_of_order_is_decided_in_this_method": true, "net_moment_μB_per_formula_unit": 0.0, "site_moments_μB": {"Fe": [3.44, -3.44]}, "with_spin_orbit": {"sizes_of_spin_moments_μB": {"Fe": 3.44}}, "without_it_on_the_same_k_points": {"sizes_of_spin_moments_μB": {"Fe": 3.44}}, "list_of_orders": [{"order": "the ground state's order (spins opposed in half of the Fe–Fe pairs at 5.03 Å and none at 7.54 Å)", "energy_meV_per_magnetic_atom": -1.1}, {"order": "spins opposed in half of the Fe–Fe pairs at 5.03 Å and all at 7.54 Å", "energy_meV_per_magnetic_atom": -1.1}, {"order": "spins opposed in none of the Fe–Fe pairs at 5.03 Å and all at 7.54 Å", "energy_meV_per_magnetic_atom": -0.1}, {"order": "parallel spins", "energy_meV_per_magnetic_atom": 0}, {"order": "spins opposed in all of the Fe–Fe pairs at 5.03 Å and all at 7.54 Å", "energy_meV_per_magnetic_atom": 2.3}]}, "structure": {"cell": {"a": 8.346, "b": 5.61, "c": 7.545, "beta": 94.3}, "sites": [["Pb", "2a", 0, 0, 0], ["Fe", "2c", 0, 0, 0.5], ["Se", "4i", 0.3704, 0, 0.7185], ["O", "4i", 0.2432, 0, 0.5436], ["O", "4i", 0.2935, 0, 0.9127], ["O", "8j", 0.016, 0.257, 0.2872]], "relaxed_in": "r²SCAN+U (U = 2.5 eV on Fe)", "starting_structure": "a calculated one, made by putting other elements into a structure from the Materials Project or the Crystallography Open Database and relaxing it with the learned potential PET-OMat"}, "ground_state": {"method": "r²SCAN+U", "program": "dft", "energy_above_hull_meV_per_atom": 54}, "notes_on_the_results": {"notes": ["By their coarse meshes of k-points, the list's energies can be several meV off.", "Spins are opposed in half of the Fe–Fe pairs at 5.03 Å and in all at 5.61 Å. The spins form alternating (110) layers, 4.7 Å apart.", "This is the lowest state found from seven collinear starts. The list's distances and energies, per Fe, are from rougher runs with fewer k-points, on the structure relaxed from parallel spins. With the full k-points, and relaxed only where that promised a gain, this state lies 1.1 meV per Fe below parallel spins. Relaxing this order promised next to no gain, so its structure is the one to which the parallel start relaxed. The list leaves out further states, from +2.3 up.", "The electrons with a U may settle in several states, and this is the lowest that a search found in this cell."]}}